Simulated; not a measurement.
{"formula": "EuAuSb", "space_group": "P6_3/mmc", "property": "the elastic constants, and the bulk, shear and Young's moduli, in a hybrid", "method": {"name": "small strains in a hybrid, starting from the crystal as relaxed in B3LYP", "program": "dft", "run_in": "B3LYP", "as_run": ["The DFT code strained the relaxed crystal in B3LYP. Its stresses aren't corrected for its coarse k-mesh, since r²SCAN may not hold this insulator's state."], "by_quantity": ["bulk modulus: B3LYP, Hill's mean"], "in_general": "The crystal is strained slightly along each independent direction, in the hybrid that relaxed it and its own magnetic order. Each cell's atoms are relaxed on a coarse k-mesh, and r²SCAN's change of stress on a fine one corrects for that, except in a magnetic or correlated insulator, or where a strain nearly closes r²SCAN's gap. The moduli are Hill's means at 0 K. The DFT code relaxes the crystal and each strained cell's atoms, and gives the stresses. Our own scripts combine them and fit the constants."}, "caution": "Some of these results are doubtful; see the notes after them.", "values": {"bulk_modulus_in_GPa": 46, "shear_modulus_in_GPa": 23, "Young's_modulus_in_GPa": 59}, "structure": {"cell": {"a": 4.792, "c": 8.871}, "sites": [["Eu", "2a", 0, 0, 0], ["Au", "2c", "1/3", "2/3", 0.25], ["Sb", "2d", "1/3", "2/3", 0.75]], "relaxed_in": "B3LYP", "starting_structure": "a measured one from the Crystallography Open Database"}, "notes_on_the_results": {"notes": ["The DFT code strained the relaxed crystal in B3LYP. Its stresses aren't corrected for its coarse k-mesh, since r²SCAN may not hold this insulator's state.", "Elastic constants in GPa (atoms relaxed under strains of about 1%, x along a and y in the plane of a and b, averaged over magnetic domains): C₁₁ = 111, C₁₂ = 50.7, C₁₃ = 16.5, C₃₃ = 57.5, C₄₄ = 14.2.", "A polycrystal, by Hill's mean: bulk modulus 45.6 GPa, shear modulus 22.8 GPa, Young's modulus 58.6 GPa, Poisson's ratio 0.29."]}, "run_times": {"this_calculation": ["B3LYP relaxation in a fixed cell for the elastic constants, 7 runs (12 atoms, 32 k-points, spin-polarised): from 1.9 min (3 steps) to 9.0 min (6 steps) on 16 vCPUs, summing to 32 min."]}}